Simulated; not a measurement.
{"formula": "Y2Te", "space_group": "Pnma", "property": "plasma frequency and Fermi velocity", "method": {"name": "r²SCAN+rVV10", "program": "The DFT code and BoltzTraP2 26.3.1", "known_error": "In our tests on 28 metals, its plasma frequencies missed the measured ones by 13% in the median and were mostly too high, most of all in the magnets Fe and FeSn, at 1.7 and 2.6 times the measured."}, "notes": ["BoltzTraP2 interpolated the bands from 280 irreducible k-points. The sums over the Fermi surface are at 300 K, without spin–orbit coupling. The plasma frequency is Drude's, unscreened. All electrons are taken to have one mean free path λ, which isn't calculated. Correlations that make electrons heavier are left out.", "These are the figures of the magnetic order that is given, and can change much with that order."], "caution": "The crystal's structure or ground state is in some doubt; see the notes after the results.", "values": {"plasma_frequency_eV": 1.86, "rms_fermi_velocity_1e5_m_per_s": 2.31, "resistivity_times_mean_free_path_1e-16_ohm_m2": 36.4, "lowest_plasma_frequency_eV": 1.61, "highest_plasma_frequency_eV": 2.13, "resistivity_times_mean_free_path_along_best_axis_1e-16_ohm_m2": 30.8, "resistivity_times_mean_free_path_along_worst_axis_1e-16_ohm_m2": 42.7, "spin_polarisation_of_current_percent": -13}, "structure": {"cell": {"a": 8.229, "b": 3.963, "c": 10.566}, "sites": [["Y", "4c", 0.0046, 0.25, 0.1641], ["Y", "4c", 0.3408, 0.25, 0.9451], ["Te", "4c", 0.1975, 0.25, 0.6701]], "relaxed_in": "r²SCAN+rVV10", "starting_structure": "a calculated one from the Alexandria database"}, "ground_state": {"method": "r²SCAN+rVV10", "program": "dft", "energy_above_hull_meV_per_atom": 48, "magnetic_order": "ferromagnetic", "kind_of_order_is_decided_in_this_method": false}, "notes_on_the_results": {"notes": ["The plasma frequency is 2.13 eV along c, 1.80 along b and 1.61 along a, with a root mean square of 1.86.", "The resistivity times λ is 30.8 × 10⁻¹⁶ Ω m² along c, 37.7 along b and 42.7 along a, with a harmonic mean of 36.4.", "The mean plasma frequency is 1.23 eV for the majority spin and 1.40 eV for the minority spin, which add in squares. In these sums the two spins have 0.45 and 0.26 states per eV and atom, with root-mean-square velocities of 1.91 and 2.87 × 10⁵ m/s. With one relaxation time, the current's spin polarisation is 13%, in favour of the minority spin.", "The remaining notes are on the crystal's structure and ground state.", "Another structure of this formula, one built by analogy with a form of Dy₂Te, in space group Pnma too but with its atoms arranged differently, lies 47 meV per atom below the crystal.", "The magnetic order is undecided, since the lowest states are too close to rank with confidence. DFT often gives a metal weak moments that the real one lacks, so this one's may not be real."]}, "run_times": {"this_property": ["r²SCAN+rVV10 single point with band energies, 5 runs (12 atoms, 264 k-points, spin-polarised): from 44 s (bands at 50 k-points) to 73 s (bands at 320 k-points) on 16 vCPUs (AMD EPYC), summing to 5.0 min.", "BoltzTraP2, band interpolation and Boltzmann transport, 3 runs (12 atoms, 16 bands): from 4 s (50 irreducible k-points) to 6 s (280 irreducible k-points) on 4 vCPUs (AMD EPYC), summing to 14 s.", "Together these used 80 vCPU-minutes."]}}